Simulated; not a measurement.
{"formula": "BeF2", "space_group": "P4_12_12", "property": "Bader charges", "method": {"name": "r²SCAN, with Bader's analysis of the density", "program": "our DFT code", "known_error": "In our tests on over 100 crystals, our DFT code's and VASP's mean charges of an element differed by 0.01 e in the median, and by about 0.3 e at most, in perchlorates, where our DFT code's match a calculation with all the electrons."}, "notes": ["A Bader charge is not an oxidation state: in a salt it's usually smaller, and in an alloy it also counts how the atoms share the space.", "Our own script averages the atoms' charges, and gives any maximum of the density on a bond between two like atoms of a non-metal or metalloid to those atoms.", "The remaining notes are on the crystal's structure and ground state.", "The gap of a halide in r²SCAN is typically 25 to 35% too narrow, by our tests."], "caution": "The crystal's structure or ground state is in some doubt; see the notes after the results.", "structure": {"cell": {"a": 4.695, "c": 6.354}, "sites": [["Be", "4a", 0.1845, 0.1845, 0], ["F", "8b", 0.132, 0.7669, 0.4431]], "relaxed_in": "r²SCAN", "starting_structure": "a calculated one from the Materials Cloud three-dimensional crystals database, as copied in the data set Massive Atomic Diversity"}, "values": {"mean_charges_e": {"Be": 1.79, "F": -0.9}, "mean_basin_volumes_Å3": {"Be": 1.3, "F": 16.4}}, "ground_state": {"method": "r²SCAN", "program": "our DFT code", "energy_above_hull_meV_per_atom": 6, "magnetic_order": "none"}, "notes_on_the_results": {"notes": ["The basins leave out 2% of the cell, where the density is under 0.001 electrons per bohr³.", "The remaining notes are on the crystal's structure and ground state.", "The crystal lies 6 meV per atom above another structure of this formula, a measured one (COD 4324085) in space group P3_121."]}, "run_times": {"this_property": ["Our DFT code, r²SCAN single point with Bader charges (12 atoms, 256 k-points): 10 s on 4 vCPUs (AMD EPYC)."]}}